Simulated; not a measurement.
{"material": "amorphous Ni₅₄Ti₂₇Zr₁₉", "nominal_atomic_percent": {"Ni": 54.0, "Ti": 27.0, "Zr": 19.0}, "how_its_cells_were_made": "The learned potential PET-MAD-S 1.6 cooled 6 melts of about 100 atoms (starting temperature 1800 to 1900 K) at 14 to 15 K/ps, with its pressure corrected to DFT's, to 45% of their starting temperature, and then to 300 K in a few ps. VASP, in r²SCAN at one k-point, without spin, then relaxed each glass's atoms and volume at 0 K. So fast a quench leaves more disorder than a real glass has, and the composition may really crystallise or unmix.", "cell": "Number 4 of 6. One cell's values scatter about the glass's.", "atoms_in_the_cell": {"Ni": 54, "Ti": 27, "Zr": 19}, "structure": {"method": "A learned potential's quench, relaxed in r²SCAN by VASP.", "cubic_cell_side_angstrom": 11.285, "positions_angstrom": {"Ni": [[5.48, 2.82, 6.21], [0.12, 0.2, 8.12], [10.33, 9.69, 3.67], [7.88, 7.62, 7.83], [8.57, 11.08, 5.48], [8.72, 5.49, 8.69], [7.81, 3.35, 6.85], [6.6, 4.64, 4.99], [3.1, 3.08, 5.45], [0.26, 6.15, 0.54], [2.81, 8.76, 8.59], [0.17, 8.48, 5.8], [3.12, 5.16, 3.78], [3.92, 4.27, 1.54], [1.79, 6.96, 7.13], [0.81, 2.02, 4.78], [10.04, 1.89, 0.04], [3.72, 6.4, 8.36], [6.42, 1.26, 2.34], [10.01, 1.11, 4.08], [4.57, 1.59, 10.19], [6.42, 7.08, 5.56], [3.51, 3.93, 7.64], [5.93, 3.08, 8.83], [5.94, 7.21, 9.49], [7.93, 6.23, 1.39], [1.39, 4.52, 8.6], [8.75, 1.95, 2.18], [5.24, 6.19, 0.5], [1.81, 0.86, 2.7], [8.25, 6.07, 3.82], [10.68, 4.87, 9.9], [4.56, 10.51, 8.98], [6.97, 9.61, 6.6], [10.52, 6.16, 4.96], [3.69, 7.59, 4.18], [1.13, 1.35, 0.3], [4.76, 10.58, 6.63], [7.86, 8.34, 2.88], [9.07, 0.48, 9.06], [7.38, 3.95, 2.73], [10.36, 4.09, 7.58], [2.44, 10.99, 7.42], [0.52, 5.07, 2.83], [6.62, 0.83, 9.58], [6.28, 10.19, 2.09], [9.7, 9.43, 1.15], [4.2, 8.84, 1.89], [2.57, 10.59, 0.92], [2.41, 2.48, 9.65], [4.27, 0.11, 2.63], [11.18, 2.62, 2.15], [9.13, 9.3, 9.93], [6.02, 0.47, 4.8]], "Ti": [[1.57, 1.96, 7.12], [2.02, 3.22, 3.11], [4.21, 1.55, 7.83], [5.05, 8.18, 7.34], [0.32, 10.85, 5.5], [8.56, 5.55, 6.23], [10.86, 10.89, 10.47], [1.46, 6.62, 9.72], [2.36, 11.17, 9.87], [0.53, 9.09, 8.49], [7.59, 2.2, 4.58], [1.48, 6.91, 4.47], [1.2, 3.89, 0.33], [9.36, 9.97, 7.56], [7.16, 5.47, 10.47], [0.97, 8.78, 0.12], [6.86, 9.72, 9.12], [6.96, 0.81, 7.16], [10.64, 6.78, 7.56], [4.06, 5.66, 5.79], [10.87, 0.16, 1.97], [9.78, 7.15, 10.44], [0.04, 2.42, 9.38], [2.66, 9.04, 6.05], [8.22, 10.88, 3.17], [5.04, 10.92, 0.17], [3.4, 1.9, 0.91]], "Zr": [[8.42, 2.94, 9.37], [8.83, 8.29, 5.28], [1.08, 4.58, 5.97], [3.95, 8.27, 10.68], [3.26, 0.59, 4.91], [1.9, 9.52, 3.22], [6.3, 3.02, 0.51], [9.84, 3.84, 4.05], [8.1, 0.16, 0.26], [9.48, 4.32, 0.92], [3.96, 4.53, 10.17], [7.03, 8.37, 0.46], [9.88, 1.78, 6.67], [10.32, 7.28, 2.5], [2.57, 6.58, 1.65], [6.07, 5.25, 7.64], [5.72, 6.22, 2.99], [4.94, 3.0, 3.57], [5.46, 9.28, 4.32]]}}, "density": {"method": "The volume that VASP's r²SCAN gave after the learned potential's quench.", "known_error": "Against 31 measured amorphous metals it was 3% high on average, and its root-mean-square error in a change was 9%.", "g_per_cm3": 7.16}, "resistivity": {"method": "Calculated by the Kubo–Greenwood formula, in r²SCAN without spin, by our plane-wave PAW DFT code, at 500 eV on a shifted 3×3×3 mesh. The formula's delta function is broadened to a half-width of 0.1 eV at 1/e of its height. The conductivity is averaged over the axes. The structure is VASP's relaxed one, with no thermal motion, so the temperature enters only by the Fermi function. Spin–orbit coupling, localisation beyond the cell, and a real sample's impurities, voids and surfaces are left out.", "known_error": "It narrowly missed our bar on 93 measured amorphous metals with under 40% of Mn, Fe and Co. It was about 10% low on average, and the root-mean-square error of the logarithm was 26% (32% among films), against 53% for one constant. By a split made afterwards, the 71 that are based on transition metals give 21% against 28%, with 83% of clearly different pairs in the right order, where our bar is 85%. All ten that measure over 300 µΩ cm came out at 0.4 to 0.7 of that. Only one of the 93 held nitrogen, and none was a boride or phosphide of an early transition metal.", "at_300_k_microohm_cm": 184.0, "at_other_broadenings_microohm_cm": {"0.05 eV": 190.0, "0.2 eV": 182.0, "0.4 eV": 177.0}, "notes_on_the_results": {"cautions": ["Among the checked alloys that were calculated at 100 to 200 µΩ cm, one constant did as well as this method (22%), so a small difference from another such alloy may not be real."]}}, "density_of_states": {"method": "Our sums over the same levels, in r²SCAN without spin, by our plane-wave PAW DFT code, each broadened by exp(−x²/s²) with s = 0.15 eV, and counting both spins.", "known_error": "It wasn't checked against measurements. A measured Sommerfeld coefficient is larger than the bare one, by the electrons' coupling to vibrations and spins.", "at_the_fermi_level_per_ev_and_atom": 0.84}, "run_times": ["r²SCAN ground state and Kubo–Greenwood sums in our DFT code (100 atoms): 355 s on 16 vCPUs (AMD EPYC)."]}